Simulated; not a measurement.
{"formula": "Zr6B2CS3", "space_group": "C2/m", "property": "optical response and colour of a metal", "method": {"name": "r²SCAN", "program": "dft", "known_error": "In our tests on 21 metals, its reflectance near 633 nm missed the measured one by 4 percentage points in the median, but by 19 to 28 in copper, TiN and AuAl₂, and in an earlier test by 38 in VN."}, "notes": ["The spectrum is that of independent particles, without local fields or spin–orbit coupling. The free electrons' damping isn't calculated, but taken as 0.1 eV. The transitions between bands are smeared by 0.1 eV, and their lifetimes, which would smooth peaks and dips, are left out.", "A reflectance is a flat surface's at normal incidence, and the colour is that of its mirror reflection in daylight. They and ε are means over polarisations. The film is free-standing and has that mean ε, and the sunlight is AM1.5G. The sphere is far smaller than the wavelength, and a value for a range is a mean over photon energy. The dip is the lowest clear local minimum from 390 to 750 nm, and its place is only rough.", "The lowest plasmon is taken as the first energy at which ε₁ rises through zero with an ε₂ under 2, or under 5 if that zero is sharp. The strongest peak of energy loss can lie far higher. Over 8 eV ε₁ often grazes zero, so the plasmon can be many eV wide, and another zero could have counted. Its energy hasn't been tested against measurement."], "values": {"unscreened_plasma_energy_of_free_electrons_eV": 4.21, "least_unscreened_plasma_energy_over_polarisations_eV": 2.44, "polarisation_of_plasmon_and_onset": "in the direction in which the crystal conducts best", "lowest_plasmon_eV": 19.86, "interband_onset_eV": null, "reflectance_percent": {"450 nm": 42, "550 nm": 38, "633 nm": 37, "650 nm": 36}, "permittivity_at_633_nm": {"ε1": 9.4, "ε2": 8.5}, "dip_in_reflectance": {"wavelength_nm": 720, "reflectance_percent": 33}, "interband_ε2": {"0.5 eV": 36, "0.75 eV": 11, "1 eV": 5.9, "1.25 eV": 4.2, "1.5 eV": 4.0, "2 eV": 8.6, "3 eV": 12, "5 eV": 8.9}, "colour_CIELAB": {"L*": 68, "a*": 0, "b*": -4, "C*": 4}, "sunlight_absorbed_by_an_opaque_piece_percent": 51, "daylight_through_a_10_nm_film_percent": 36, "width_of_hyperbolic_range_eV": 0.71, "absorption_of_a_small_sphere_in_water_um2_per_um3": {"400 to 700 nm": 14, "700 to 1350 nm": 10}, "mean_interband_ε2_from_800_to_2500_nm": 9.2}, "structure": {"cell": {"a": 15.841, "b": 3.503, "c": 7.311, "beta": 106.7}, "sites": [["Zr", "4i", 0.1559, 0, 0.1042], ["Zr", "4i", 0.1753, 0, 0.5613], ["Zr", "4i", 0.4905, 0, 0.7785], ["B", "4i", 0.3343, 0, 0.669], ["C", "2a", 0, 0, 0], ["S", "2c", 0, 0, 0.5], ["S", "4i", 0.3332, 0, 0.1666]], "relaxed_in": "r²SCAN", "starting_structure": "a calculated one from the Alexandria database"}, "ground_state": {"method": "r²SCAN", "program": "dft", "energy_above_hull_meV_per_atom": 40, "magnetic_order": "none"}, "notes_on_the_results": {"notes": ["The free electrons' plasma energy is 4.21 eV (4.9 along b, 4.8 at 52° from c and 2.4 at 36° from a). The plasmon is given for light polarised in the direction in which the crystal conducts best. That polarisation's ε₁ first rises through zero at 1.66 eV, but with an ε₂ of 5.9 that is too damped to count as a plasmon. The lowest zero that is sharp, or has little loss, is the plasmon at 19.86 eV.", "Up to 8 eV, the mean ε₂ of the transitions between bands has a local peak of 15 at 2.7 eV. For light polarised in the direction in which the crystal conducts best, the ε₂ of the transitions between bands is already over 1 at 0.3 eV, the lowest energy that is looked at, so no onset is given. A clear window, in which it stays under 1 just above the plasmon, is looked for only where the plasmon lies under 5 eV.", "At 633 nm, by axis, ε is 2.9 + 7.6i along b, 3.4 + 8.4i at 51° from a and 22 + 9.6i at 34° from c. Depending on the polarisation, the reflectance runs from 32 to 44%, a contrast of 12 points.", "Between 0.5 and 5 eV, a small sphere of it in water absorbs with its most prominent peak at 1.51 eV, where its cross-section for each volume is 23 μm² per μm³ and ε is −3.4 + 4.6i for the polarisation that absorbs most. By 5 eV that cross-section has risen further, to 41. The sphere's plasmon needs ε₁ near −3.5 and a small ε₂.", "From 0.76 eV to 1.47 eV the crystal is hyperbolic: ε₁ is negative for one polarisation and positive for another, and in both larger in size than ε₂. The loss matters least at 0.96 eV, where ε is −29 + 11i along b and 9.7 + 3.5i at 33° from c. Its lower end is set by the positive ε₁, and just beyond it ε is 4.1 + 4.3i at 33° from c. Its upper end is set by the negative ε₁, and just beyond it ε is −4.3 + 4.6i at 50° from a."]}, "run_times": {"this_property": ["r²SCAN single point with independent-particle optics (12 atoms, 288 k-points, 140 bands, k·p interpolation between the k-points): 59 s on 16 vCPUs (AMD EPYC)."]}}